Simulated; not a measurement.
{"formula": "Ni5Pt6Sb", "space_group": "Immm", "property": "plasma frequency and Fermi velocity", "method": {"name": "r²SCAN", "program": "The DFT code and BoltzTraP2 26.3.1", "known_error": "In our tests on 28 metals, its plasma frequencies missed the measured ones by 13% in the median and were mostly too high, most of all in the magnets Fe and FeSn, at 1.7 and 2.6 times the measured."}, "notes": ["BoltzTraP2 interpolated the bands from 4246 irreducible k-points. The sums over the Fermi surface are at 300 K, without spin–orbit coupling. The plasma frequency is Drude's, unscreened. All electrons are taken to have one mean free path λ, which isn't calculated. Correlations that make electrons heavier are left out.", "These are the figures of the magnetic order that is given, and can change much with that order.", "The remaining notes are on the crystal's structure and ground state.", "r²SCAN can give a metal moments that are too large, or that the real one lacks, and can choose the wrong order."], "structure": {"cell": {"a": 3.921, "b": 7.268, "c": 11.708}, "sites": [["Ni", "2a", 0, 0, 0], ["Ni", "4i", 0, 0, 0.3298], ["Ni", "4j", 0.5, 0, 0.1695], ["Pt", "4h", 0, 0.2689, 0.5], ["Pt", "8l", 0, 0.2457, 0.1697], ["Sb", "2d", 0.5, 0, 0.5]], "relaxed_in": "r²SCAN", "starting_structure": "a calculated one from the Alexandria database"}, "values": {"plasma_frequency_eV": 4.39, "rms_fermi_velocity_1e5_m_per_s": 3.59, "resistivity_times_mean_free_path_1e-16_ohm_m2": 12.2, "lowest_plasma_frequency_eV": 3.99, "highest_plasma_frequency_eV": 5.03, "resistivity_times_mean_free_path_along_best_axis_1e-16_ohm_m2": 10.7, "resistivity_times_mean_free_path_along_worst_axis_1e-16_ohm_m2": 14.2, "spin_polarisation_of_current_percent": 62}, "ground_state": {"method": "r²SCAN", "program": "dft", "energy_above_hull_meV_per_atom": 41, "magnetic_order": "ferromagnetic"}, "notes_on_the_results": {"notes": ["The plasma frequency is 5.03 eV along b, 4.06 along a and 3.99 along c, with a root mean square of 4.39.", "The resistivity times λ is 10.7 × 10⁻¹⁶ Ω m² along b, 12.2 along a and 14.2 along c, with a harmonic mean of 12.2.", "The mean plasma frequency is 3.95 eV for the majority spin and 1.91 eV for the minority spin, which add in squares. In these sums the two spins have 0.17 and 0.62 states per eV and atom, with root-mean-square velocities of 6.92 and 1.77 × 10⁵ m/s. With one relaxation time, the current's spin polarisation is 62%, in favour of the majority spin."]}, "run_times": {"this_property": ["r²SCAN single point with band energies, 24 runs (12 atoms, 640 k-points, spin-polarised): from 28 s (bands at 221 k-points) to 2.2 min (bands at 378 k-points) on 16 vCPUs, summing to 34 min.", "BoltzTraP2, band interpolation and Boltzmann transport, 4 runs (12 atoms, 19 bands): from 18 s (78 irreducible k-points) to 37 s (1,513 irreducible k-points) on 4 vCPUs, summing to 99 s.", "BoltzTraP2, band interpolation and Boltzmann transport (12 atoms, 19 bands, 4,246 irreducible k-points): 85 s on 32 vCPUs (AMD EPYC).", "Together these used 9.9 vCPU-hours."]}}